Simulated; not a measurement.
{"formula": "LaTeF", "space_group": "P4/nmm", "property": "spin–orbit splittings at the band edges", "method": {"name": "r²SCAN with spin–orbit coupling", "program": "dft", "known_error": "In our tests on 11 semiconductors with no atom heavier than tellurium, r²SCAN's split-off energies were typically 5% under the measured ones (in Carrier and Wei, arXiv:cond-mat/0403409), while its gaps are usually too narrow, and its spin splittings have had only one test against measurement (Sakano et al., arXiv:1205.3005)."}, "notes": ["The bands, and so the gap, were made self-consistent with spin–orbit coupling, with no atom moved.", "The crystal has an inversion, which with time reversal keeps every level twofold, so no band's spins are split.", "The remaining notes are on the crystal's structure and ground state.", "With spin–orbit coupling a gap in r²SCAN is usually too narrow, so it needn't be nearer the real one than the gap without."], "values": {"r²SCAN_gap_without_the_coupling_eV": 1.08, "r²SCAN_gap_with_the_coupling_eV": 0.82, "valence_top_at": "Γ", "conduction_bottom_at": "Γ", "valence_split_off_energy_eV": 0.83, "valence_spin_splitting_meV": 0, "valence_spin_splitting_coefficient_α_eV_Å": 0, "conduction_spin_splitting_meV": 0, "conduction_spin_splitting_coefficient_α_eV_Å": 0}, "structure": {"origin_choice": 2, "cell": {"a": 4.328, "c": 7.596}, "sites": [["La", "2c", 0.25, 0.25, 0.1965], ["Te", "2c", 0.25, 0.25, 0.6488], ["F", "2a", 0.75, 0.25, 0]], "relaxed_in": "r²SCAN", "starting_structure": "a guess, made by putting other elements into another crystal's structure, and relaxing or resizing it with learned potentials"}, "ground_state": {"method": "r²SCAN", "program": "dft", "energy_above_hull_meV_per_atom": 49, "magnetic_order": "none"}, "notes_on_the_results": {"notes": ["Without the coupling, the valence edge at Γ has three levels within 274 meV. With it, the second pair of levels there lies 177 meV lower than the first, and the third 952 meV lower. That fits one threefold level which the crystal field has split, with a split-off energy of 831 meV, though the levels' orbitals weren't examined.", "Without the coupling, the conduction edge isn't a threefold level that lies clear of the other bands, so it gets no split-off energy.", "The remaining notes are on the crystal's structure and ground state.", "The crystal lies 49 meV per atom above another structure of this formula, one from OQMD in space group P-6m2.", "At its size, the gap in r²SCAN is typically 20 to 40% too narrow, by our tests, and can be under half the real one."]}, "run_times": {"this_property": ["r²SCAN+SOC single point with band energies (6 atoms, 64 k-points, with a search for the band edges over many further k-points): 8 s on 16 vCPUs (Intel Xeon)."]}}